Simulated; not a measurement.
{"formula": "La4Bi2N2S", "space_group": "C2/m", "property": "relaxed structure and formation energy", "method": {"name": "r²SCAN+rVV10", "program": "dft"}, "notes": ["A learned potential took the relaxation's first steps, and DFT finished it. No distortion of lower symmetry was looked for, except any that an order of spins or orbitals brings, so the crystal may be unstable against one.", "The values with spin–orbit coupling rest on a further run, with no atom moved. All the others leave it out.", "The hull is built from a list of measured and predicted phases of these elements, in the same method. Most of those were relaxed by a learned potential and then loosely by DFT, which in a few left the potential's cell as it was.", "Without spin–orbit coupling, which lowers free atoms of Tl, Pb, Bi and Po, the cohesive energy is too high.", "The states at the Fermi level are averaged over about 0.1 eV.", "A label such as La1 counts that element's sites, in the structure's order.", "Our list of phases has no other structure of this formula, so none was compared."], "structure": {"cell": {"a": 15.075, "b": 4.334, "c": 8.148, "beta": 110.57}, "sites": [["La", "4i", 0.2129, 0, 0.1447], ["La", "4i", 0.4736, 0, 0.2172], ["Bi", "4i", 0.1114, 0, 0.5362], ["N", "4i", 0.3272, 0, 0.0102], ["S", "2a", 0, 0, 0]], "relaxed_in": "r²SCAN+rVV10", "before_relaxation": {"source": "a calculated one from the Alexandria database", "space_group": "C2/m", "cell": {"a": 15.395, "b": 4.31, "c": 8.332, "beta": 111.65}, "sites": [["La", "4i", 0.2135, 0, 0.1406], ["La", "4i", 0.4723, 0, 0.2154], ["Bi", "4i", 0.1094, 0, 0.5374], ["N", "4i", 0.326, 0, 0.0132], ["S", "2a", 0, 0, 0]]}}, "values": {"formation_energy_eV_per_atom": -1.622, "energy_above_hull_meV_per_atom": 25, "cohesive_energy_eV_per_atom": 5.47, "band_gap_eV": 0.0, "states_at_fermi_level_per_eV_per_atom": 0.22, "unenhanced_sommerfeld_coefficient_mJ_per_K2_per_mol_of_atoms": 0.51, "density_g_per_cm3": 6.89, "volume_Å3_per_atom": 27.69, "magnetic_order": "none", "formation_energy_with_spin_orbit_eV_per_atom": -1.627, "band_gap_with_spin_orbit_eV": 0.0, "states_at_fermi_level_with_spin_orbit_per_eV_per_atom": 0.24, "dimensions_of_bonding": 3, "is_polar": false, "nearest_neighbours_Å": {"La–N": 2.26, "La–S": 2.91, "Bi–Bi": 3.2}, "neighbours": {"La1": "3 N (1 at 2.35 and 2 at 2.47 Å), 1 S at 3.00 Å, 5 La (2 at 3.66, 1 at 3.76 and 2 at 3.93 Å) and 3 Bi (2 at 3.69 and 1 at 3.99 Å) [1 more Bi at 4.65 Å]", "La2": "1 N at 2.26 Å, 2 S at 2.91 Å, 4 Bi (2 at 3.46 and 2 at 3.49 Å) and 4 La (1 at 3.76, 1 at 3.89 and 2 at 3.93 Å)", "Bi": "1 Bi at 3.20 Å and 7 La at 3.46 to 3.99 Å [1 more La at 4.65 Å]", "N": "4 La (1 at 2.26, 1 at 2.35 and 2 at 2.47 Å)", "S": "6 La (4 at 2.91 and 2 at 3.00 Å) [SLa₆ octahedron, angles 83 to 97°]"}, "lowest_mixture_of_other_formulas": [{"formula": "La2BiN", "space_group": "P4/nmm", "share_of_atoms": 0.593, "formation_energy_eV_per_atom": -1.521, "structure_is_from": "the Materials Project"}, {"formula": "La4N2S3", "space_group": "Pnnm", "share_of_atoms": 0.333, "formation_energy_eV_per_atom": -2.237, "structure_is_from": "the Materials Project"}, {"formula": "Bi", "share_of_atoms": 0.074}], "energy_above_that_mixture_meV_per_atom": 25}, "notes_on_the_results": {"notes": ["Through its 3 N and 1 S, La1 shares edges with 4 La, and corners with 6 La (La–N/S–La 97 to 180°). Through its 1 N and 2 S, La2 shares edges with 3 La, and corners with 7 La (La–N/S–La 96 to 180°). That count leaves out Bi.", "The formation energy is relative to double hcp La, rhombohedral Bi, N₂ molecules and orthorhombic S₈.", "No lower state came from starting with parallel spins.", "It has no gap, as the valence and conduction bands overlap, by at least 0.60 eV.", "With spin–orbit coupling it has no gap, as the valence and conduction bands overlap by at least 0.54 eV. Without it there is none, as they overlap by at least 0.60 eV. The two overlaps come from different k-points, so a change in them needn't all be the coupling's."], "on_the_method": {"known_error": "On compounds with a large volume per atom in our tests, it missed measured formation enthalpies by 0.06 eV per atom and volumes by 1.7% on average. Its competing phases and elements may have used any of our builds. Put on one zero, their energies agreed within 0.13 meV per atom in nine of ten, but about one magnetic run in fifty ended in another state."}}, "run_times": {"relaxation_and_ground_state": ["The learned potential PET-MAD, first guess at the structure, which DFT may not use (9 atoms): 11 s on 4 vCPUs (AMD EPYC).", "r²SCAN+rVV10 single point, 2 runs (9 atoms): 13 s (144 k-points, light settings) and 18 s (48 k-points, spin-polarised) on 4 vCPUs (AMD EPYC).", "r²SCAN+rVV10 single point, 3 runs (9 atoms): from 9 s (144 k-points, spin-polarised, light settings) to 15 s (432 k-points) on 16 vCPUs (AMD EPYC), summing to 35 s.", "r²SCAN+rVV10 relaxation (9 atoms, 200 k-points, 8 steps): 21 s on 16 vCPUs (AMD EPYC).", "r²SCAN+rVV10 single point with band energies, 3 runs (9 atoms, 200 k-points): from 8 s (bands at 11 k-points) to 13 s (bands at 239 k-points) on 16 vCPUs (AMD EPYC), summing to 32 s.", "r²SCAN+rVV10 single point with density of states (9 atoms, 80 k-points, 640-point k-mesh for the density of states): 16 s on 16 vCPUs (AMD EPYC).", "r²SCAN+rVV10+SOC single point with density of states (9 atoms, 80 k-points, 640-point k-mesh for the density of states): 39 s on 16 vCPUs (AMD EPYC).", "r²SCAN+rVV10+SOC single point with band energies (9 atoms, 80 k-points, bands at 13 k-points): 19 s on 16 vCPUs (AMD EPYC).", "Together these used 46 vCPU-minutes."]}}